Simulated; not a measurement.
{"series": "Guests put into the same voids of amorphous Ru₄₆W₂₈N₂₆, in which only the guest changes", "guest": "Sb", "host": "amorphous Ru₄₆W₂₈N₂₆", "what": "One extra Sb atom, put in turn into each cell's roomiest void and the roomiest that lies 4.5 Å or more from that, and the lowest way that was found out of the place in which it comes to rest. That can be the site of a host atom, which it has pushed away. These are single hops, often uphill or with neighbours moving too, and not a path across the film.", "method": "Plane-wave PAW DFT in our DFT code, in neutral cells at the host's own lattice, with a Gaussian smearing of 0.1 eV and no vibrational terms. r²SCAN relaxed the atoms to about 0.025 eV/Å, and ran climbing-image elastic bands to 0.06, at the one k-point (¼, ¼, ¼) and without the program's default test that a top has only one unstable direction. Its energies are single points with a search for lower electronic states, on a shifted 2×2×2 mesh, with a smooth cutoff centred on 510 eV, and are extrapolated to no smearing. PBEsol and RPBE have the same structures, scaled to the host's volume in that functional, with no relaxation or search of their own, so a very low barrier can come out negative. They start from r²SCAN's state, or for a foreign guest from V to Ni afresh, with a moment on it.", "search": "The learned potential PET-MAD-S 1.6 let the guest fall, up to six times, to any lower state that it found within 2 Å or behind a barrier under 0.3 eV. It then pulled it in up to 16 directions until it rested in a well 2 Å or more away, and relaxed up to six of those paths. r²SCAN ran up to four of the lowest. From r²SCAN's start, another learned potential then made bands to up to 32 points around the guest, and r²SCAN ran up to three of the lowest. Where r²SCAN met a lower start, both searches proposed again from there, for up to six rounds in all. r²SCAN's lowest band from the last start that moves the guest 1.8 Å or more is given, with any that ends in a well preferred.", "definitions": "The solution energy is the cell's with the guest, less the host's and that of an atom of the guest's element. Where the host relaxed to a lower state once the guest was taken out, that state is the reference (host_settled_by_eV). The barrier is the path's top over its start, and the top over the element is the sum of those two. Any settling of the glass along the path counts in its top and end. Where the guest's resting place includes the chief moves of a still lower state, which the same cell reached once a guest was taken out in another run, that one is the reference (host_settled_in_another_run_by_eV). An element's reference is its crystal, relaxed in each functional: rhombohedral Sb. A rate is (kT/h) exp(−barrier/kT), with that prefactor assumed, for a guest that is already at the start. It ignores the hop back, and so is no rate of diffusion. Neighbours lie within 0.45 Å of the sum of the two covalent radii. Charges and volumes are Bader's, and are null where the program warned of unstable basins at or beside the guest, and for Be, whose charges proved erratic. Moments are Hirshfeld's, and in a host that is otherwise no magnet a small one on the cell alone may be an artefact. atoms_near lists those within 3.6 Å of the guest, by their x, y and z from it in Å. band is at the one k-point, and gives each image's distance of the guest from its start in Å, and its energy in eV. Of the other bands, an unfinished one was usually stopped as too high, so its top is no saddle, and one to no well ends under 0.05 eV below its top. band's_warnings are the program's own codes. estimated_change_at_a_relaxed_volume_eV comes from the pressures and the bulk modulus, and isn't included in any value.", "lab_check": "This missed its check. It rests on three loose measurements of Cu's activation energy, with a mark of 25% on average. The last probably includes the energy of solution, and our mean top over the element is 58% under it. We found no value that we could use for amorphous Ta–N, Ta–Si–N, Ti–Si–N, W–N or a carbide. In 32 scored cases in metallic glasses the same barrier was on average 53% off, and too low in all. So these single hops' barriers and rates shouldn't be taken for those of long-range diffusion. No solution energy was checked.", "known_errors": "Sites differ, so in nitrides and carbides a case's mean solution energy has a standard error of about 0.24 eV (34% of its typical size), and its mean barrier one of 0.23 eV (18%). In other hosts those are 0.16 eV (26%) and 0.18 eV (16%). A missed path leaves a barrier too high, and a missed site leaves a solution energy too high and usually its barrier too low. A settling of the glass that no run exposed counts as binding, and leaves a solution energy too low. The later rounds of the search lowered the first round's top by over 0.1 eV in 161 of 791 voids. In 5% of hops the motion across the top is chiefly the host's, so the barrier of the guest's own step may differ. In 15 cases, a search twice as hard from another seed moved 90 solution energies by a mean of 0.24 eV (31% of their mean size): 22 down and 14 up by over 0.1 eV, and at worst by 2.0. It moved 88 barriers by a mean of 0.29 eV (22% of their mean size): 22 down and 24 up by over 0.1 eV, and at worst by 2.5. It moved those 15 cases' mean barriers by a mean of 0.16 eV (12% of their mean size). Going from the one k-point to the mesh moved 1309 barriers of voids and vacancies by a mean of 0.05 eV (5% of their mean size), and a 3×3×3 mesh then moved 16 voids' barriers by a mean of 0.02 eV (1% of their mean size). VASP's r²SCAN, on the same structures, differed from 23 barriers by a mean of 0.005 eV (0.5% of their mean size). The test of a top's order left 13 voids' barriers unchanged, 12 of them in metallic glasses. Three more, in trial cells of nitrides, gave no comparison, as the repeat found a lower start. No larger cell was tried.", "the_host": {"cells": "3 periodic cells with no surface, chosen from four or five for a low energy and no strong Bragg peak, though so small a cell can be partly ordered or demixed. Learned potentials quenched them from the melt (NEP89, under 1 GPa, at about 9 and 30 K/ps; PET-MAD-S 1.6 at about 200 K/ps), with springs to keep hot anions from pairing. The learned PET-MAD-S 1.6 annealed each briefly and kept whichever of 400 or more local disturbances, swaps of unlike atoms among them, lowered it, and r²SCAN relaxed it to about zero stress. Such a glass can still settle further, and a deposited film can be more porous, less pure or crystalline.", "atoms_in_a_cell": {"N": 28, "Ru": 50, "W": 30}, "in_r²SCAN_without_spin": {"density_g_cm3": 13.04, "one_cell's_rough_bulk_modulus_GPa": 260, "states_at_the_Fermi_level_per_eV_and_atom": 0.58, "mean_Bader_charges_e": {"N": -1.32, "Ru": -0.07, "W": 1.34}}}, "over_the_voids": {"solution_energy_eV": {"count": 6, "r²SCAN's_range": [0.15], "r²SCAN's_standard_error": 0.28, "methods'_agreement_beyond_0.05_eV": {"on_each_member's_sign": {"agree": 4, "disagree": 2}, "on_each_pair's_order": {"agree": 13, "disagree": 0, "too_close_to_tell": 2}}}, "barrier_eV": {"count": 6, "r²SCAN's_range": [0.57, 2.41], "r²SCAN's_standard_error": 0.33, "methods'_agreement_beyond_0.05_eV": {"on_each_member's_sign": {"agree": 6, "disagree": 0}, "on_each_pair's_order": {"agree": 14, "disagree": 0, "too_close_to_tell": 1}}}, "top_over_the_element_eV": {"count": 6, "r²SCAN's_standard_error": 0.31, "methods'_agreement_beyond_0.05_eV": {"on_each_member's_sign": {"agree": 6, "disagree": 0}, "on_each_pair's_order": {"agree": 11, "disagree": 2, "too_close_to_tell": 2}}}}, "voids": [{"cell": 1, "solution_energy_eV": {"r²SCAN": 0.76, "PBEsol": 0.51}, "barrier_eV": {"r²SCAN": 1.31, "RPBE": 1.12}, "top_over_the_element_eV": {"r²SCAN": 2.07, "PBEsol": 2.25, "RPBE": 2.14}, "end_over_start_eV": {"r²SCAN": 1.15, "PBEsol": 1.69, "RPBE": 1.0}, "log10_of_the_hop's_rate_per_s": {"100 °C": {"r²SCAN": -4.8, "PBEsol": -10.6, "RPBE": -2.2, "spread": 8.4}, "400 °C": {"r²SCAN": 3.3, "PBEsol": 0.1, "RPBE": 4.8, "spread": 4.7}}, "in_r²SCAN": {"start's_distance_from_the_void_Å": 1.1, "at_the_start": {"neighbours": {"Ru": {"count": 4, "shortest_Å": 2.65, "mean_Å": 2.81}, "W": {"count": 5, "shortest_Å": 2.76, "mean_Å": 3.07}}, "charge_e": -0.03, "volume_Å³": 21.9, "moment_μB": 0.0}, "host_atoms_displaced_over_1_Å_at_the_start": {"N": 1}, "rise_in_the_cell's_pressure_on_insertion_GPa": 2.26, "estimated_change_at_a_relaxed_volume_eV": {"solution_energy": -0.08, "barrier": -0.37}, "at_the_top": {"neighbours": {"Ru": {"count": 5, "shortest_Å": 2.51, "mean_Å": 2.67}, "W": {"count": 2, "shortest_Å": 2.78, "mean_Å": 2.8}}, "charge_e": 0.2, "volume_Å³": 20.6, "moment_μB": 0.0, "atoms_near": "Ru -0.52 2.33 0.77; Ru 1.28 0.59 2.11; Ru 0.53 -2.48 -0.77; Ru -0.60 -1.55 2.07; N -0.32 -1.48 -2.29; W 2.59 -1.00 -0.01; N -1.90 0.95 -1.82; W -2.14 -1.01 -1.54; Ru -2.04 0.65 2.13; N 2.25 -2.09 -1.81"}, "moving_most_across_the_top": "the guest", "at_the_end": {"neighbours": {"Ru": {"count": 6, "shortest_Å": 2.54, "mean_Å": 2.73}, "W": {"count": 2, "shortest_Å": 2.72, "mean_Å": 2.82}}, "charge_e": 0.23, "volume_Å³": 19.9, "moment_μB": 0.0}, "jump_Å": 2.73, "neighbours_left_behind": 6, "other_atoms_that_moved_over_1_Å": ["N 1.0"], "band": [[0.0, 0.0], [0.1, 0.25], [0.2, 0.55], [0.7, 1.08], [1.4, 1.39], [2.2], [2.7, 1.32]], "other_bands'_tops_eV": ["1.45", "2.22 (unfinished)", "3.37 (unfinished)", "4.21 (unfinished)"], "proposed_paths_that_gave_no_band": 1, "moved_with_spin": false, "rise_in_the_cell's_pressure_from_start_to_top_GPa": 2.92}}, {"cell": 1, "solution_energy_eV": {"r²SCAN": 0.15, "PBEsol": -0.27, "RPBE": 0.3}, "barrier_eV": {"r²SCAN": 2.41, "PBEsol": 2.42, "RPBE": 2.2}, "top_over_the_element_eV": {"r²SCAN": 2.56, "PBEsol": 2.16, "RPBE": 2.5}, "end_over_start_eV": {"r²SCAN": 0.39, "PBEsol": 0.54, "RPBE": 0.52}, "log10_of_the_hop's_rate_per_s": {"100 °C": {"r²SCAN": -19.6, "PBEsol": -19.8, "RPBE": -16.8, "spread": 3.0}, "400 °C": {"r²SCAN": -4.9, "PBEsol": -5.0, "RPBE": -3.3, "spread": 1.7}}, "in_r²SCAN": {"start's_distance_from_the_void_Å": 3.4, "at_the_start": {"neighbours": {"Ru": {"count": 5, "shortest_Å": 2.58, "mean_Å": 2.72}, "W": {"count": 2, "shortest_Å": 3.15, "mean_Å": 3.21}}, "charge_e": 0.27, "volume_Å³": 22.3, "moment_μB": 0.0}, "host_atoms_displaced_over_1_Å_at_the_start": {"N": 1, "Ru": 2}, "rise_in_the_cell's_pressure_on_insertion_GPa": 3.24, "estimated_change_at_a_relaxed_volume_eV": {"solution_energy": -0.18, "barrier": 0.0}, "at_the_top": {"neighbours": {"N": {"count": 1, "shortest_Å": 2.49, "mean_Å": 2.49}, "Ru": {"count": 6, "shortest_Å": 2.38, "mean_Å": 2.67}, "W": {"count": 2, "shortest_Å": 2.75, "mean_Å": 2.85}}, "charge_e": 0.41, "volume_Å³": 18.1, "moment_μB": 0.0, "atoms_near": "Ru -1.20 2.01 -0.42; Ru -1.58 -1.86 -0.16; N 2.03 -1.35 0.48; Ru 1.17 -1.90 -1.39; Ru 2.67 0.22 -0.59; W 1.32 2.40 0.19; Ru -0.94 -0.25 -2.59; W 0.65 -2.45 1.51; Ru 1.20 1.52 -2.35; N 2.15 1.38 1.78; N 0.75 -0.97 2.97; Ru -3.43 0.10 -0.51; N -1.28 -2.85 1.65; N -0.53 1.69 3.13"}, "moving_most_across_the_top": "the guest", "at_the_end": {"neighbours": {"Ru": {"count": 9, "shortest_Å": 2.45, "mean_Å": 2.8}, "W": {"count": 1, "shortest_Å": 2.92, "mean_Å": 2.92}}, "charge_e": 0.4, "volume_Å³": 17.3, "moment_μB": 0.0}, "jump_Å": 1.99, "neighbours_left_behind": 2, "other_atoms_that_moved_over_1_Å": ["Ru 2.3", "Ru 1.1"], "band": [[0.0, 0.0], [0.1, 0.16], [0.3, 0.43], [0.8, 0.8], [1.0, 1.22], [1.2, 2.05], [1.5, 2.46], [1.6, 1.83], [1.7, 1.17], [1.9, 0.59], [2.0, 0.28]], "other_bands'_tops_eV": ["2.52"], "proposed_paths_that_gave_no_band": 1, "moved_with_spin": false, "rise_in_the_cell's_pressure_from_start_to_top_GPa": 0.01}}, {"cell": 2, "took_the_site_of_a_host_atom": "Ru", "solution_energy_eV": {"PBEsol": 1.44, "RPBE": 1.76}, "barrier_eV": {"PBEsol": 2.14, "RPBE": 1.86}, "top_over_the_element_eV": {"PBEsol": 3.57, "RPBE": 3.62}, "end_over_start_eV": {"PBEsol": 1.1, "RPBE": 1.03}, "log10_of_the_hop's_rate_per_s": {"100 °C": {"r²SCAN": -13.9, "PBEsol": -16.0, "RPBE": -12.2, "spread": 3.8}, "400 °C": {"r²SCAN": -1.7, "PBEsol": -2.8, "RPBE": -0.8, "spread": 2.0}}, "in_r²SCAN": {"start's_distance_from_the_void_Å": 2.2, "at_the_start": {"neighbours": {"Ru": {"count": 8, "shortest_Å": 2.62, "mean_Å": 2.84}, "W": {"count": 2, "shortest_Å": 2.67, "mean_Å": 2.87}}, "charge_e": 0.15, "volume_Å³": 18.7, "moment_μB": 0.0}, "host_atoms_displaced_over_1_Å_at_the_start": {"Ru": 1}, "rise_in_the_cell's_pressure_on_insertion_GPa": 4.11, "estimated_change_at_a_relaxed_volume_eV": {"solution_energy": -0.29, "barrier": -0.22}, "at_the_top": {"neighbours": {"Ru": {"count": 8, "shortest_Å": 2.6, "mean_Å": 2.85}, "W": {"count": 2, "shortest_Å": 2.87, "mean_Å": 3.09}}, "charge_e": 0.25, "volume_Å³": 19.1, "moment_μB": 0.0}, "moving_most_across_the_top": "Ru, 2.6 Å from the guest", "at_the_end": {"neighbours": {"Ru": {"count": 6, "shortest_Å": 2.55, "mean_Å": 2.68}, "W": {"count": 5, "shortest_Å": 2.87, "mean_Å": 3.05}}, "charge_e": 0.28, "volume_Å³": 16.9, "moment_μB": 0.0}, "jump_Å": 2.3, "neighbours_left_behind": 5, "other_atoms_that_moved_over_1_Å": ["Ru 2.8", "Ru 2.6", "Ru 2.5", "N 1.1"], "band": [[0.0, 0.0], [0.1, 0.23], [0.6, 0.62], [0.9, 1.59], [1.1, 1.85], [1.2, 2.03], [1.5, 1.46], [1.6, 0.76], [1.7, 0.72], [2.2, 0.8], [2.3, 0.88]], "band's_warnings": ["neb_end_point"], "other_bands'_tops_eV": ["2.77", "2.69 (unfinished)", "3.82 (unfinished)"], "moved_with_spin": false, "rise_in_the_cell's_pressure_from_start_to_top_GPa": 1.37}}, {"cell": 2, "solution_energy_eV": {"r²SCAN": 1.57, "PBEsol": 1.23, "RPBE": 1.59}, "barrier_eV": {"r²SCAN": 0.69, "PBEsol": 0.93, "RPBE": 0.77}, "top_over_the_element_eV": {"r²SCAN": 2.26, "PBEsol": 2.16, "RPBE": 2.36}, "end_over_start_eV": {"r²SCAN": 0.06, "PBEsol": 0.39, "RPBE": 0.15}, "log10_of_the_hop's_rate_per_s": {"100 °C": {"r²SCAN": 3.5, "PBEsol": 0.3, "RPBE": 2.5, "spread": 3.2}, "400 °C": {"r²SCAN": 8.0, "PBEsol": 6.2, "RPBE": 7.4, "spread": 1.8}}, "in_r²SCAN": {"start's_distance_from_the_void_Å": 2.5, "at_the_start": {"neighbours": {"Ru": {"count": 8, "shortest_Å": 2.5, "mean_Å": 2.88}, "W": {"count": 4, "shortest_Å": 3.06, "mean_Å": 3.17}}, "charge_e": 0.39, "volume_Å³": 17.8, "moment_μB": 0.0}, "host_atoms_displaced_over_1_Å_at_the_start": {"Ru": 1}, "rise_in_the_cell's_pressure_on_insertion_GPa": 3.55, "estimated_change_at_a_relaxed_volume_eV": {"solution_energy": -0.22, "barrier": -0.14}, "at_the_top": {"neighbours": {"Ru": {"count": 6, "shortest_Å": 2.5, "mean_Å": 2.65}, "W": {"count": 4, "shortest_Å": 3.02, "mean_Å": 3.18}}, "charge_e": 0.4, "volume_Å³": 17.5, "moment_μB": 0.0, "atoms_near": "Ru -2.33 -0.39 0.81; Ru 0.82 -2.34 0.40; Ru 1.77 1.75 -0.27; Ru -0.66 -0.89 -2.42; Ru 0.11 0.75 2.74; Ru 2.26 -0.31 1.71; N 2.16 0.47 -1.83; W 0.51 1.54 -2.55; N -1.13 2.36 -1.62; N -1.61 -0.28 2.69; W -2.35 0.75 -1.96; W 2.98 -0.90 -0.63; W -0.34 -1.94 2.76; N -3.29 1.11 -0.22; Ru -0.14 3.51 -0.22; Ru -1.62 -3.15 0.61"}, "moving_most_across_the_top": "the guest", "at_the_end": {"neighbours": {"Ru": {"count": 8, "shortest_Å": 2.55, "mean_Å": 2.8}, "W": {"count": 2, "shortest_Å": 3.15, "mean_Å": 3.16}}, "charge_e": 0.47, "volume_Å³": 17.3, "moment_μB": 0.0}, "jump_Å": 2.15, "neighbours_left_behind": 7, "other_atoms_that_moved_over_1_Å": ["Ru 2.2", "Ru 1.2", "N 1.2"], "band": [[0.0, 0.0], [0.2, 0.11], [0.8, 0.69], [1.4, 0.57], [1.6, 0.18], [1.7, -0.03], [2.1, -0.04]], "other_bands'_tops_eV": ["1.85", "1.54 (unfinished)", "3.37 (unfinished)"], "moved_with_spin": false, "rise_in_the_cell's_pressure_from_start_to_top_GPa": 1.01}}, {"cell": 3, "barrier_eV": {"r²SCAN": 0.57, "PBEsol": 0.49, "RPBE": 0.49}, "end_over_start_eV": {"r²SCAN": 0.06, "PBEsol": 0.0, "RPBE": 0.15}, "log10_of_the_hop's_rate_per_s": {"100 °C": {"r²SCAN": 5.2, "PBEsol": 6.3, "RPBE": 6.3, "spread": 1.1}, "400 °C": {"r²SCAN": 8.9, "PBEsol": 9.5, "RPBE": 9.5, "spread": 0.6}}, "host_settled_in_another_run_by_eV": {"r²SCAN": 0.34}, "in_r²SCAN": {"start's_distance_from_the_void_Å": 1.1, "at_the_start": {"neighbours": {"N": {"count": 1, "shortest_Å": 2.4, "mean_Å": 2.4}, "Ru": {"count": 4, "shortest_Å": 2.46, "mean_Å": 2.67}, "W": {"count": 3, "shortest_Å": 2.78, "mean_Å": 3.1}}, "charge_e": 0.55, "volume_Å³": 18.7, "moment_μB": 0.0}, "host_atoms_displaced_over_1_Å_at_the_start": {"N": 2}, "rise_in_the_cell's_pressure_on_insertion_GPa": 3.76, "estimated_change_at_a_relaxed_volume_eV": {"solution_energy": -0.31, "barrier": -0.01}, "at_the_top": {"neighbours": {"N": {"count": 1, "shortest_Å": 2.52, "mean_Å": 2.52}, "Ru": {"count": 4, "shortest_Å": 2.45, "mean_Å": 2.63}, "W": {"count": 2, "shortest_Å": 2.92, "mean_Å": 3.11}}, "charge_e": 0.67, "volume_Å³": 18.7, "moment_μB": 0.0}, "moving_most_across_the_top": "the guest", "at_the_end": {"neighbours": {"N": {"count": 1, "shortest_Å": 2.09, "mean_Å": 2.09}, "Ru": {"count": 5, "shortest_Å": 2.53, "mean_Å": 2.67}, "W": {"count": 2, "shortest_Å": 2.98, "mean_Å": 3.2}}, "charge_e": 0.78, "volume_Å³": 17.5, "moment_μB": 0.0}, "jump_Å": 2.03, "neighbours_left_behind": 4, "other_atoms_that_moved_over_1_Å": ["Ru 2.0"], "band": [[0.0, 0.0], [0.1, 0.36], [0.2, 0.49], [0.9, 0.56], [1.4, 0.32], [1.8, 0.15], [2.2, -0.14], [2.2, -0.1], [2.0, -0.1]], "band's_warnings": ["neb_end_point"], "other_bands'_tops_eV": ["0.56", "0.56"], "moved_with_spin": false, "rise_in_the_cell's_pressure_from_start_to_top_GPa": 0.08}}, {"cell": 3, "took_the_site_of_a_host_atom": "Ru", "solution_energy_eV": {"r²SCAN": 0.15, "PBEsol": -0.06, "RPBE": 0.29}, "barrier_eV": {"r²SCAN": 2.37, "PBEsol": 2.63, "RPBE": 2.34}, "top_over_the_element_eV": {"r²SCAN": 2.52, "PBEsol": 2.57, "RPBE": 2.63}, "end_over_start_eV": {"r²SCAN": 1.66, "PBEsol": 1.89, "RPBE": 1.77}, "log10_of_the_hop's_rate_per_s": {"100 °C": {"r²SCAN": -19.2, "PBEsol": -22.6, "RPBE": -18.7, "spread": 3.9}, "400 °C": {"r²SCAN": -4.6, "PBEsol": -6.5, "RPBE": -4.4, "spread": 2.1}}, "in_r²SCAN": {"start's_distance_from_the_void_Å": 2.1, "at_the_start": {"neighbours": {"Ru": {"count": 7, "shortest_Å": 2.65, "mean_Å": 2.73}, "W": {"count": 2, "shortest_Å": 3.08, "mean_Å": 3.14}}, "charge_e": 0.24, "volume_Å³": 19.5, "moment_μB": 0.0, "atoms_near": "Ru -2.09 -0.22 1.60; Ru -1.91 1.89 0.01; Ru 0.76 -0.66 -2.51; Ru 1.53 2.24 0.24; Ru 0.10 2.01 -1.88; Ru 0.64 -1.28 2.37; Ru -0.21 1.65 2.31; N -0.50 -2.84 0.45; N 2.71 -0.58 -1.31; W 2.86 -0.87 0.74; W -0.74 -2.72 -1.51"}, "host_atoms_displaced_over_1_Å_at_the_start": {"N": 1, "Ru": 2, "W": 1}, "rise_in_the_cell's_pressure_on_insertion_GPa": 3.85, "estimated_change_at_a_relaxed_volume_eV": {"solution_energy": -0.27, "barrier": -0.17}, "at_the_top": {"neighbours": {"Ru": {"count": 5, "shortest_Å": 2.6, "mean_Å": 2.73}, "W": {"count": 1, "shortest_Å": 2.67, "mean_Å": 2.67}}, "charge_e": 0.19, "volume_Å³": 21.2, "moment_μB": 0.0}, "moving_most_across_the_top": "Ru, 2.7 Å from the guest", "at_the_end": {"neighbours": {"Ru": {"count": 5, "shortest_Å": 2.58, "mean_Å": 2.76}, "W": {"count": 1, "shortest_Å": 2.7, "mean_Å": 2.7}}, "charge_e": 0.28, "volume_Å³": 21.6, "moment_μB": 0.0}, "jump_Å": 2.71, "neighbours_left_behind": 6, "other_atoms_that_moved_over_1_Å": ["Ru 1.9", "Ru 1.6", "N 1.3", "N 1.1", "Ru 1.0"], "band": [[0.0, 0.0], [0.2, 0.21], [0.5, 0.37], [1.2, 1.12], [1.6, 1.13], [1.6, 1.2], [2.0, 1.59], [2.2, 2.49], [2.5, 2.19], [2.7, 1.9], [2.7, 1.77]], "band's_warnings": ["neb_end_point"], "other_bands'_tops_eV": ["3.49 (unfinished)"], "proposed_paths_that_gave_no_band": 1, "moved_with_spin": false, "rise_in_the_cell's_pressure_from_start_to_top_GPa": 1.09}}], "run_times": ["a search for paths on the learned potential PET-MAD-S 1.6 (109 atoms): 7,457 s on 16 vCPUs (AMD EPYC).", "r²SCAN relaxations and elastic bands in our DFT code, for a guest in a void, 14 runs (108 to 109 atoms): 21 to 164 s each on one H100.", "searches for saddles and their ends with a learned potential, and not DFT, 6 runs (109 atoms): 41 to 144 s each on one shared H100.", "a search for paths on the learned potential PET-MAD-S 1.6, 3 runs (109 atoms): 1,587 to 2,729 s each on 4 vCPUs (AMD EPYC).", "searches for lower electronic states, and single points in r²SCAN, PBEsol and RPBE, in our DFT code, 7 runs (108 to 109 atoms): 50 to 129 s each on one H100.", "r²SCAN relaxation of an element's crystal in our DFT code (2 atoms): 18 s on 8 vCPUs (AMD EPYC).", "PBEsol relaxation of an element's crystal in our DFT code (2 atoms): 12 s on 8 vCPUs (AMD EPYC).", "RPBE relaxation of an element's crystal in our DFT code (2 atoms): 16 s on 8 vCPUs (AMD EPYC).", "searches for lower electronic states, and single points in r²SCAN, PBEsol and RPBE, in our DFT code, 2 runs (108 atoms): 39 to 40 s each on one H200."]}